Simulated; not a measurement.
{"formula": "NiRu4Ir", "space_group": "Amm2", "property": "Mössbauer parameters", "of": {"nucleus": "99Ru"}, "method": {"name": "r²SCAN", "program": "dft", "known_error": "In our tests its isomer shifts missed 11 measured ones by 0.06 mm/s on average, of a range of 1.9."}, "notes": ["The parameters are for atoms at rest. Velocities are for the γ ray of 89.4 keV. The coupling is eQVzz, for the excited level's tabulated quadrupole moment Q of +231 mb (Stone, IAEA, INDC(NDS)-0833, 2021). A site's number counts its element's sites in the structure's order.", "The isomer shift is against Ru metal, from the density at the nucleus by a straight line that is fitted to the measured shifts of 11 sites. Four of those are complex ions, which we calculated in salts of our own choice. We haven't compared this nucleus's calculated couplings with measured ones.", "Spin–orbit coupling is left out, which can move the gradients at and beside Ir. In our tests it moved some heavy elements' by next to nothing, and Bi's in Bi₂Se₃ by over half."], "structure": {"cell": {"a": 4.234, "b": 2.699, "c": 13.854}, "sites": [["Ni", "2a", 0, 0, 0], ["Ru", "2a", 0, 0, 0.3347], ["Ru", "2a", 0, 0, 0.6651], ["Ru", "2b", 0.5, 0, 0.1064], ["Ru", "2b", 0.5, 0, 0.4483], ["Ir", "2b", 0.5, 0, 0.7784]], "relaxed_in": "r²SCAN", "starting_structure": "a calculated one from the Alexandria database"}, "values": {"sites": {"Ru1": {"isomer_shift_mm_per_s": -0.06, "quadrupole_coupling_mm_per_s": -0.18, "Vzz_1e21_V_per_m2": -2.34, "asymmetry": 0.28, "Vzz_axis": "along a"}, "Ru2": {"isomer_shift_mm_per_s": -0.03, "quadrupole_coupling_mm_per_s": -0.24, "Vzz_1e21_V_per_m2": -3.09, "asymmetry": 0.65, "Vzz_axis": "along a"}, "Ru3": {"isomer_shift_mm_per_s": 0.06, "quadrupole_coupling_mm_per_s": -0.19, "Vzz_1e21_V_per_m2": -2.4, "asymmetry": 0.6, "Vzz_axis": "along b (towards a neighbouring Ru)"}, "Ru4": {"isomer_shift_mm_per_s": -0.03, "quadrupole_coupling_mm_per_s": 0.33, "Vzz_1e21_V_per_m2": 4.25, "asymmetry": 0.39, "Vzz_axis": "along a"}}, "mean_isomer_shift_mm_per_s": -0.02}, "ground_state": {"method": "r²SCAN", "program": "dft", "energy_above_hull_meV_per_atom": 68, "magnetic_order": "none"}, "notes_on_the_results": {"notes": ["By Löwdin's projections, Ru2's d orbitals hold 7.20 electrons, and dxy + dx²−y² − (dxz + dyz)/2 − dz² is +0.03, with z along the axis of Vzz; Ru3's d orbitals hold 7.20 electrons, and dxy + dx²−y² − (dxz + dyz)/2 − dz² is −0.04, with z along the axis of Vzz; Ru4's d orbitals hold 7.24 electrons, and dxy + dx²−y² − (dxz + dyz)/2 − dz² is 0.00, with z along the axis of Vzz. These counts move charge from anions to cations, so they compare only between sites with like neighbours, and to about 0.03 electron. A positive imbalance makes Vzz more positive, but uneven p orbitals, which aren't counted, often outweigh it."]}, "run_times": {"this_property": ["r²SCAN single point with electric field gradients (6 atoms, 5,040 k-points): 71 s on 16 vCPUs (Intel Xeon).", "r²SCAN single point with electric field gradients (6 atoms, 2,496 k-points): 2.4 min on 4 vCPUs (Intel Xeon).", "r²SCAN single point (6 atoms, 1,080 k-points): 67 s on 4 vCPUs (Intel Xeon).", "Together these used 33 vCPU-minutes."]}}